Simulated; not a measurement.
{"formula": "CsVO3", "space_group": "Pbcm", "property": "effective masses", "method": {"name": "r²SCAN without spin–orbit coupling or phonons, as the bare bands' conductivity masses, averaged over each edge's carriers at 300 K", "program": "The DFT code and BoltzTraP2 26.3.1"}, "notes": ["A carrier's mass is the harmonic mean over directions.", "The distance to the next band is the least at one k-point, among the states within 0.1 eV of the edge.", "Values are capped at 50 mₑ. A heavier mass is only rough, and the interpolation's noise can make it far too light.", "Coordinates of k are in the reciprocal axes of the conventional cell.", "The remaining notes are on the crystal's structure and ground state.", "In a chromate or an alkali metal's vanadate, the gap in r²SCAN can be too wide, as four were by 15 to 23% in our tests."], "caution": "Some of these results are doubtful; see the notes after them.", "values": {"electron_mass_mₑ": 7.2, "electron_masses_by_direction_mₑ": {"along c": 2.8, "along b": 23, "along a": "over 50"}, "electron_density_of_states_mass_mₑ": 9.3, "effective_density_of_conduction_states_at_300_K_per_cm3": 7.1e+20, "conduction_bottom_at": "zone-boundary point k = (0.5, 0, 0)", "distance_to_the_next_conduction_band_eV": 0.0, "hole_mass_mₑ": 8.7, "hole_masses_by_direction_mₑ": {"along a": 3.9, "along c": 16, "along b": 40}, "hole_density_of_states_mass_mₑ": 15, "effective_density_of_valence_states_at_300_K_per_cm3": 1.5e+21, "valence_top_at": "near k = (0.5, 0, 0.36)", "distance_to_the_next_valence_band_eV": 0.0}, "structure": {"cell": {"a": 5.458, "b": 12.305, "c": 5.783}, "sites": [["Cs", "4d", 0.0859, 0.0977, 0.25], ["V", "4d", 0.4494, 0.8279, 0.25], ["O", "4c", 0.4588, 0.25, 0], ["O", "4d", 0.1514, 0.8471, 0.25], ["O", "4d", 0.4102, 0.4451, 0.25]], "relaxed_in": "r²SCAN", "starting_structure": "a measured one from the Crystallography Open Database"}, "ground_state": {"method": "r²SCAN", "program": "dft", "energy_above_hull_meV_per_atom": 0, "magnetic_order": "none"}, "notes_on_the_results": {"notes": ["Electrons, whose edge lies at the zone-boundary point k = (0.5, 0, 0): 2.78 mₑ along c, 22.8 along b and 78 along a, with a harmonic mean of 7.21. Their density-of-states mass, with all bands and valleys, is 9.29 mₑ. At the edge's own wavevector, the next band lies 0.05 eV higher. Among the states within 0.1 eV of the edge, that vertical distance falls to zero.", "The remaining notes are on the crystal's structure and ground state.", "Learned potentials relaxed some other structures of this formula and put them higher, and DFT didn't calculate them, so one may still be lower."], "on_the_method": {"known_error": "We have no test on bands as narrow as its electrons' and holes', whose masses depend strongly on the functional, and whose real carriers often hop as small polarons."}}, "run_times": {"this_property": ["r²SCAN single point with band energies, 5 runs (20 atoms, 24 k-points): from 9 s (bands at 36 k-points) to 46 s (bands at 320 k-points) on 16 vCPUs (AMD EPYC), summing to 2.1 min.", "r²SCAN single point with band energies (20 atoms, 24 k-points, bands at 2 k-points): 10 s on 4 vCPUs (AMD EPYC).", "BoltzTraP2, band interpolation and Boltzmann transport (20 atoms, 10 bands, 263 irreducible k-points): 6 s on 4 vCPUs (AMD EPYC).", "Together these used 35 vCPU-minutes."]}}